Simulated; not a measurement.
{"formula": "SbTeSe3", "space_group": "P2_1/m", "property": "lattice thermal conductivity", "of": {"temperature_K": 300}, "method": {"name": "harmonic phonons by finite displacements in r²SCAN+rVV10", "program": "Our DFT code for the forces and phonopy 4.13 for the interpolation, with our own scripts for the force constants and sums", "known_error": "In our tests of r²SCAN, 11 of 136 crystals with a measured structure had an imaginary mode, and in 7 crystals whose lowest mode was at 20i to 73i cm⁻¹, VASP's lay within 9 cm⁻¹ of it."}, "notes": ["The electrons are smeared by 0.15 eV, which weakens any anomaly that comes from the Fermi surface.", "In a metal an imaginary mode can depend on the functional: in our test on a compound without moments, one of about 70i cm⁻¹ in r²SCAN was a real 75 in PBEsol.", "The k-points can move a metal's low modes far: in our tests a denser mesh raised one by half in one metal, and made a large imaginary one real in another.", "Wavevectors q are in the reciprocal axes of the conventional cell.", "The values leave out spin–orbit coupling."], "caution": "Some of these results are doubtful; see the notes after them.", "structure": {"cell": {"a": 6.328, "b": 4.156, "c": 11.437, "beta": 97.55}, "sites": [["Sb", "2e", 0.257, 0.25, 0.0108], ["Te", "2e", 0.3717, 0.25, 0.3581], ["Se", "2e", 0.5635, 0.25, 0.834], ["Se", "2e", 0.7341, 0.25, 0.4579], ["Se", "2e", 0.9243, 0.25, 0.1348]], "relaxed_in": "r²SCAN+rVV10", "starting_structure": "a calculated one from the Alexandria database"}, "values": {"conductivity_W_per_m_K": null}, "ground_state": {"method": "r²SCAN+rVV10", "program": "our DFT code", "energy_above_hull_meV_per_atom": 109, "magnetic_order": "none"}, "notes_on_the_results": {"notes": ["No conductivity was calculated, since the Boltzmann equation needs every phonon to be real.", "The imaginary modes weren't calculated again with more k-points, although too few can make one where the bands are steep.", "There are imaginary modes at 7 of the 8 wavevectors that were calculated. The lowest calculated mode is 41i cm⁻¹ at q = (1/2, 0, 0). It has 100% of its kinetic energy on Se, and moves the atoms mostly along b. Se moves furthest. So the crystal, as calculated, would distort at 0 K, unless zero-point motion prevents it. Heat can make such a structure stable, which harmonic phonons can't show."]}, "run_times": {"this_property": ["Our DFT code, r²SCAN+rVV10 single point, 83 runs: from 16 s (10 atoms, 256 k-points) to 1.9 min (20 atoms, 128 k-points) on 16 vCPUs, summing to 65 min.", "phonopy, phonon spectrum and thermal properties from given force constants (10 atoms): 2 s on 4 vCPUs (AMD EPYC).", "phonopy, phonon density of states from given force constants (10 atoms): 2 s on 4 vCPUs (AMD EPYC).", "Together these used 17 vCPU-hours."]}}